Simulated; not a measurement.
{"material": "amorphous HfMgO₃ on Ge₇Sn", "family": "amorphous insulators on silicon, germanium and other cubic channels", "design": {"channel": "Ge7Sn", "host": "Mg", "guest": "Hf", "share": 0.5, "nitrogen": 0}, "what": "one cell of amorphous HfMgO₃", "formula": "Hf22Mg22O66", "method": "Quenched from the melt with the learned potential PET-MAD, which also gave the vibrations, and relaxed with its cell in r²SCAN (our DFT code). The gap with vibrations is from one snapshot, so its difference from the gap at rest is noisy. A gap is at Γ. It passes over one filled level for every 20 anions, and up to as many empty ones that are spread over fewer than ten atoms. The optical permittivity is from r²SCAN in VASP.", "check_against_measurements": {"summary": "This method failed its check, against internal photoemission from one group on 12 channels and photoemission from seven groups on silicon. Between channels, a change in the insulator's conduction edge over the channel's valence edge was 0.68 eV off (root mean square), where 0.5 was allowed and predicting no change gives 0.70. A change of insulator was 0.69 eV off for electrons, against 0.64, and 0.87 for holes, against 0.92. Without silica, both were about twice as far off as predicting no change. Against internal photoemission, the conduction edges of insulators other than silica lay 0.5 eV too low on silicon, on average, and 0.5 eV too high on germanium. Barriers for holes were 0.7 eV too high on average, and Al₂O₃'s and HfO₂'s on silicon 0.9 to 2.3 eV too high. Nine of the alloy channels weren't compared, SiGe among them. The channel's gap, which the barrier for electrons subtracts, is unchecked, as are the density, the permittivity and the bonds.", "properties": {}}, "caveats": ["By our own rule, a cell is partly crystallised if its cations' strongest Bragg peak is over half a perfect crystal's. Glassy ones have 0.15 to 0.4 of it, and some lie between.", "The hybrid's gaps of these glasses can miss those of real films by about 2 eV either way. Silica's is 9.9 eV against a measured 8.9 (Afanas'ev and Stesmans, 2000)."], "quench_ps": 14.7, "partly_crystallised": false, "density_g_cm3": 6.969, "optical_permittivity_zz": 3.647, "gap_ev": {"r2scan": 4.294, "hse06": 5.322, "dielectric_dependent_pbe0": 6.292, "dielectric_dependent_pbe0_with_vibrations": 6.124}, "cations": {"Hf": {"anions_around": 6.682, "median_bond_angstrom": 2.126}, "Mg": {"anions_around": 4.864, "median_bond_angstrom": 2.031}}, "largest_force_left_ev_angstrom": 0.043, "structure_from_learned_potential": {"lattice_angstrom": [[10.957, 0.0, 0.0], [0.0, 10.957, 0.0], [0.0, 0.0, 10.957]], "sites_fractional": [["Hf", 0.5268, 0.8957, 0.5942], ["O", 0.4615, 0.5335, 0.8061], ["O", 0.4036, 0.3799, 0.5923], ["Hf", 0.7973, 0.3453, 0.5959], ["O", 0.8822, 0.3076, 0.9547], ["O", 0.8355, 0.7775, 0.4771], ["O", 0.4854, 0.7328, 0.0119], ["Mg", 0.0955, 0.3183, 0.5948], ["O", 0.7539, 0.6985, 0.2636], ["O", 0.2519, 0.5246, 0.2906], ["O", 0.8441, 0.218, 0.172], ["O", 0.8388, 0.5067, 0.0917], ["O", 0.2882, 0.2739, 0.2244], ["O", 0.6115, 0.3941, 0.9538], ["Mg", 0.5732, 0.7776, 0.8489], ["Hf", 0.6674, 0.039, 0.0803], ["Mg", 0.8775, 0.6031, 0.5099], ["O", 0.6945, 0.1357, 0.9296], ["Hf", 0.3818, 0.7025, 0.4218], ["Mg", 0.261, 0.0182, 0.5512], ["O", 0.6626, 0.0507, 0.2917], ["Hf", 0.5119, 0.2381, 0.5967], ["Hf", 0.7289, 0.3582, 0.0972], ["O", 0.1776, 0.3762, 0.7511], ["Mg", 0.1541, 0.9935, 0.9925], ["O", 0.0551, 0.848, 0.9324], ["O", 0.6625, 0.6264, 0.9117], ["O", 0.1816, 0.3761, 0.4553], ["O", 0.7441, 0.4925, 0.5079], ["Mg", 0.841, 0.6021, 0.8964], ["Mg", 0.6435, 0.4854, 0.7914], ["O", 0.0557, 0.3479, 0.2008], ["O", 0.5809, 0.2143, 0.1281], ["O", 0.8613, 0.9963, 0.7751], ["Hf", 0.0504, 0.0583, 0.7272], ["Hf", 0.8726, 0.8793, 0.9263], ["O", 0.0068, 0.4827, 0.6019], ["Mg", 0.0345, 0.6471, 0.716], ["O", 0.1296, 0.1459, 0.5886], ["O", 0.9837, 0.9508, 0.5856], ["O", 0.3717, 0.7628, 0.2531], ["Mg", 0.9907, 0.0991, 0.4626], ["Hf", 0.4743, 0.5283, 0.9877], ["O", 0.2924, 0.572, 0.0204], ["O", 0.8815, 0.7483, 0.7719], ["Hf", 0.4024, 0.1862, 0.1026], ["Hf", 0.7138, 0.8777, 0.3578], ["Mg", 0.6504, 0.5288, 0.3378], ["Mg", 0.1978, 0.7265, 0.2146], ["O", 0.12, 0.3452, 0.9793], ["Hf", 0.1584, 0.6875, 0.9545], ["O", 0.2475, 0.8361, 0.0559], ["O", 0.0359, 0.7011, 0.5512], ["Mg", 0.5802, 0.2476, 0.8638], ["Hf", 0.1287, 0.5557, 0.4553], ["Hf", 0.0324, 0.8422, 0.4291], ["O", 0.2106, 0.6753, 0.7786], ["Hf", 0.3609, 0.4037, 0.412], ["O", 0.6854, 0.8734, 0.9566], ["O", 0.7323, 0.3812, 0.2811], ["O", 0.2146, 0.9784, 0.7434], ["O", 0.0137, 0.7995, 0.2437], ["O", 0.094, 0.6072, 0.1177], ["O", 0.2839, 0.1243, 0.9684], ["O", 0.4459, 0.0619, 0.5419], ["O", 0.9406, 0.2449, 0.7122], ["O", 0.4373, 0.193, 0.7739], ["O", 0.0301, 0.1106, 0.9063], ["O", 0.6919, 0.9644, 0.5315], ["O", 0.8294, 0.4668, 0.7688], ["O", 0.3717, 0.3577, 0.0189], ["O", 0.5882, 0.547, 0.1424], ["Mg", 0.2907, 0.8168, 0.7187], ["O", 0.6499, 0.7915, 0.6866], ["Mg", 0.3901, 0.037, 0.8467], ["Mg", 0.8443, 0.1639, 0.8504], ["Mg", 0.4993, 0.0894, 0.3598], ["O", 0.2911, 0.5815, 0.5401], ["O", 0.1853, 0.732, 0.3902], ["Mg", 0.9196, 0.3735, 0.3123], ["Mg", 0.2708, 0.2829, 0.8752], ["O", 0.6074, 0.8648, 0.1815], ["O", 0.4816, 0.5465, 0.3939], ["O", 0.8552, 0.7285, 0.0366], ["O", 0.4856, 0.0193, 0.0172], ["O", 0.9639, 0.549, 0.3514], ["O", 0.3772, 0.0408, 0.2317], ["O", 0.4487, 0.8858, 0.7704], ["Hf", 0.0005, 0.3945, 0.8299], ["Hf", 0.2115, 0.4302, 0.1326], ["O", 0.1444, 0.9973, 0.403], ["O", 0.0926, 0.0747, 0.1483], ["Mg", 0.7469, 0.2045, 0.345], ["O", 0.892, 0.9749, 0.3591], ["Hf", 0.003, 0.224, 0.0747], ["O", 0.9089, 0.26, 0.4515], ["Hf", 0.6672, 0.7091, 0.0868], ["Hf", 0.9242, 0.6365, 0.1896], ["Mg", 0.3181, 0.5023, 0.702], ["Hf", 0.8129, 0.8646, 0.6411], ["O", 0.5508, 0.802, 0.4328], ["O", 0.4622, 0.2551, 0.4047], ["O", 0.0223, 0.572, 0.8811], ["O", 0.6452, 0.3194, 0.7118], ["Hf", 0.4203, 0.8709, 0.1191], ["O", 0.6787, 0.2282, 0.5115], ["O", 0.3476, 0.8388, 0.5517], ["Mg", 0.213, 0.1059, 0.2764], ["Mg", 0.9642, 0.9659, 0.2002], ["O", 0.8524, 0.992, 0.0709]]}, "structure_after_r2scan": {"lattice_angstrom": [[10.949, -0.015, -0.046], [-0.015, 10.811, -0.153], [-0.046, -0.153, 11.11]], "sites_fractional": [["Hf", 0.5275, 0.8915, 0.594], ["O", 0.4617, 0.5307, 0.8071], ["O", 0.4007, 0.3784, 0.5919], ["Hf", 0.7991, 0.3462, 0.5968], ["O", 0.8799, 0.307, 0.955], ["O", 0.8369, 0.7768, 0.4761], ["O", 0.4875, 0.7292, 0.0111], ["Mg", 0.1003, 0.3221, 0.596], ["O", 0.757, 0.7017, 0.2617], ["O", 0.2547, 0.526, 0.2941], ["O", 0.8405, 0.2245, 0.1733], ["O", 0.8361, 0.5121, 0.0856], ["O", 0.2894, 0.2771, 0.225], ["O", 0.61, 0.3905, 0.9514], ["Mg", 0.5745, 0.7758, 0.8478], ["Hf", 0.6694, 0.0399, 0.0799], ["Mg", 0.8812, 0.6033, 0.5102], ["O", 0.6924, 0.1317, 0.9299], ["Hf", 0.3799, 0.6994, 0.4157], ["Mg", 0.2615, 0.018, 0.5531], ["O", 0.661, 0.0518, 0.295], ["Hf", 0.511, 0.2373, 0.5964], ["Hf", 0.722, 0.3664, 0.0998], ["O", 0.1768, 0.3757, 0.7551], ["Mg", 0.1533, 0.9948, 0.9945], ["O", 0.0561, 0.8471, 0.9316], ["O", 0.6666, 0.6253, 0.9097], ["O", 0.1793, 0.3727, 0.452], ["O", 0.7445, 0.4956, 0.5148], ["Mg", 0.8439, 0.6037, 0.8942], ["Mg", 0.6451, 0.4807, 0.7942], ["O", 0.0538, 0.3527, 0.1986], ["O", 0.5817, 0.2165, 0.131], ["O", 0.8603, 0.9956, 0.7752], ["Hf", 0.0505, 0.0599, 0.7266], ["Hf", 0.8742, 0.8813, 0.9257], ["O", 0.0081, 0.4847, 0.5962], ["Mg", 0.0347, 0.6437, 0.7156], ["O", 0.1312, 0.1473, 0.5928], ["O", 0.9807, 0.9545, 0.5842], ["O", 0.3702, 0.7667, 0.2526], ["Mg", 0.989, 0.1019, 0.4661], ["Hf", 0.4729, 0.5262, 0.9854], ["O", 0.2923, 0.5703, 0.0201], ["O", 0.8816, 0.7463, 0.771], ["Hf", 0.403, 0.1855, 0.1035], ["Hf", 0.7144, 0.8789, 0.3591], ["Mg", 0.6533, 0.5351, 0.3503], ["Mg", 0.1945, 0.7368, 0.2142], ["O", 0.1205, 0.3425, 0.982], ["Hf", 0.1607, 0.6857, 0.9541], ["O", 0.2484, 0.8372, 0.0557], ["O", 0.0403, 0.7064, 0.5547], ["Mg", 0.5787, 0.2417, 0.8612], ["Hf", 0.129, 0.5565, 0.4545], ["Hf", 0.0309, 0.843, 0.4295], ["O", 0.2132, 0.6704, 0.7803], ["Hf", 0.3592, 0.4005, 0.4126], ["O", 0.6874, 0.873, 0.9579], ["O", 0.7337, 0.3912, 0.2827], ["O", 0.2142, 0.976, 0.7391], ["O", 0.0149, 0.8024, 0.243], ["O", 0.0961, 0.6081, 0.1171], ["O", 0.2844, 0.1221, 0.9683], ["O", 0.4469, 0.0589, 0.542], ["O", 0.9409, 0.2426, 0.7117], ["O", 0.4342, 0.1901, 0.7719], ["O", 0.0302, 0.111, 0.9056], ["O", 0.6916, 0.9643, 0.5361], ["O", 0.8324, 0.4632, 0.7684], ["O", 0.3726, 0.3557, 0.0215], ["O", 0.5921, 0.542, 0.136], ["Mg", 0.2891, 0.8115, 0.713], ["O", 0.6504, 0.7889, 0.6861], ["Mg", 0.3858, 0.0334, 0.8444], ["Mg", 0.8372, 0.1657, 0.8453], ["Mg", 0.4961, 0.0829, 0.3606], ["O", 0.292, 0.5812, 0.5388], ["O", 0.1827, 0.7325, 0.3884], ["Mg", 0.9202, 0.3725, 0.3128], ["Mg", 0.2716, 0.2815, 0.8773], ["O", 0.6095, 0.8645, 0.1799], ["O", 0.4821, 0.5431, 0.3929], ["O", 0.8596, 0.7329, 0.0377], ["O", 0.4856, 0.0172, 0.0188], ["O", 0.9638, 0.5528, 0.35], ["O", 0.3756, 0.0407, 0.2297], ["O", 0.4483, 0.8814, 0.7681], ["Hf", 0.0016, 0.3893, 0.8359], ["Hf", 0.2117, 0.432, 0.1341], ["O", 0.143, 0.0001, 0.403], ["O", 0.092, 0.0775, 0.1497], ["Mg", 0.7384, 0.2127, 0.343], ["O", 0.8899, 0.975, 0.3594], ["Hf", 0.9974, 0.2237, 0.0745], ["O", 0.907, 0.2628, 0.4516], ["Hf", 0.672, 0.7068, 0.0845], ["Hf", 0.9265, 0.6368, 0.189], ["Mg", 0.3169, 0.5041, 0.7023], ["Hf", 0.8126, 0.8627, 0.6416], ["O", 0.5511, 0.7993, 0.4306], ["O", 0.4593, 0.2499, 0.4059], ["O", 0.0234, 0.5707, 0.8807], ["O", 0.6485, 0.311, 0.7144], ["Hf", 0.4223, 0.8691, 0.119], ["O", 0.6759, 0.2342, 0.5086], ["O", 0.3482, 0.8351, 0.5498], ["Mg", 0.213, 0.1097, 0.278], ["Mg", 0.9631, 0.9683, 0.2023], ["O", 0.8563, 0.9984, 0.0703]]}, "run_times": ["r²SCAN and HSE06 on the channel's crystal in our DFT code (8 atoms): 55 s on 16 vCPUs (Intel Xeon).", "melt, quench and vibrations of the glass with PET-MAD, 6 runs (110 atoms): 1,648 to 2,528 s each on 4 vCPUs (AMD EPYC).", "r²SCAN relaxation of the glass in our DFT code, 6 runs (110 atoms): 123 to 495 s each on 16 vCPUs (AMD EPYC, Intel Xeon).", "levels of the glass in our DFT code, once with HSE06 and twice with dielectric-dependent PBE0, 6 runs (110 atoms): 381 to 506 s each on 16 vCPUs (AMD EPYC).", "melt and quench of the insulator on the channel with PET-MAD, 10 runs (244 atoms): 946 to 1,905 s each on 16 vCPUs (AMD EPYC, Intel Xeon).", "r²SCAN relaxation of the stack in our DFT code, 10 runs (244 atoms): 389 to 676 s each on 16 vCPUs (AMD EPYC, Intel Xeon)."]}